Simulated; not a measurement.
{"formula": "Sr2LaGaO", "space_group": "P4/mmm", "property": "orbital make-up of the electronic states", "method": {"name": "r²SCAN+rVV10, with Löwdin's projections of the states", "program": "our DFT code", "known_error": "In our tests on 61 crystals, our DFT code and VASP agreed within 0.05 eV on a centre and 1 point on a share nine times in ten, but another choice of orbitals often changes a share by 10 to 60% of itself, and typically moves a centre by 0.1 eV, or by 0.3 for an early metal's d and 0.7 for a metal's p."}, "notes": ["Our DFT code projects the states on free atoms' orbitals, made orthogonal by Löwdin's method, and our own script averages over energy, so counts and shares are approximate.", "A shell's centre is the mean energy of the middle 80% of its filled states, over all its element's atoms, and its marks are the means around their 10% and 90% points. Its count includes its share of the bonds, so a formally empty shell has one too.", "What a shell has below the lowest energy that is counted, as in the 2s bands of N, O and F, is left out, so its count can be short.", "Energies are from the Fermi level, and states are counted down to −12 eV, or −17 for Ga 4s. A shell may have gaps between its marks, so its centre is a mean and needn't be a level. Weight in a distant band can pull a mark far out, and the centre too.", "Densities of states are of both spins, and are converged to about 5%, except beside narrow peaks and in dips. Those at the Fermi level are averaged over about 0.1 eV, so beside a steep edge they take in its tail.", "The rest of the states lies in shells that aren't named, such as most elements' outer s, or in no orbital, as between the atoms. Most metals' empty p shells aren't projected on, so their neighbours' counts and shares take in part of that weight.", "The empty d shell of Sr is projected on for the shares, and not for the counts.", "The d shells of Sr and La are wide enough to take in part of the neighbours' states, so their weight in the filled states and at the Fermi level can be too high.", "The f shell of La is empty in the free atom, so its count is mixed in from other states, and its weight in the filled states and at the Fermi level depends much on the projection."], "values": {"filled_shells": {"La 5d": {"electrons_per_atom": 2.1, "centre_eV": -1.87, "lower_mark_eV": -5.5, "upper_mark_eV": -0.3}, "La 4f": {"electrons_per_atom": 0.2, "centre_eV": -2.37, "lower_mark_eV": -5.3, "upper_mark_eV": -0.3}, "Ga 4s": {"electrons_per_atom": 1.4, "centre_eV": -5.39, "lower_mark_eV": -5.8, "upper_mark_eV": -4.7}, "Ga 4p": {"electrons_per_atom": 3.1, "centre_eV": -0.89, "lower_mark_eV": -1.7, "upper_mark_eV": -0.3}, "O 2p": {"electrons_per_atom": 5.1, "centre_eV": -5.06, "lower_mark_eV": -5.7, "upper_mark_eV": -4.4}}, "states_at_the_fermi_level_per_eV_per_atom": 0.2, "mean_states_per_eV_per_atom_in_ranges_from_the_fermi_level": {"−1.5 to 0 eV": 0.65, "−0.3 to 0 eV": 0.32, "0 to 0.3 eV": 0.23, "0 to 1.5 eV": 0.73}, "shares_at_the_fermi_level_percent": {"Sr 4d": 39, "La 5d": 33, "Ga 4p": 22, "La 4f": 3, "the rest": 3}, "states_at_the_fermi_level_per_eV_per_atom_of_its_element": {"Sr 4d": 0.2, "La 5d": 0.34, "La 4f": 0.031, "Ga 4s": 0.002, "Ga 4p": 0.23, "O 2p": 0.003}}, "structure": {"cell": {"a": 5.025, "c": 5.09}, "sites": [["Sr", "2e", 0, 0.5, 0.5], ["La", "1a", 0, 0, 0], ["Ga", "1c", 0.5, 0.5, 0], ["O", "1b", 0, 0, 0.5]], "relaxed_in": "r²SCAN+rVV10", "starting_structure": "a calculated one from the Alexandria database"}, "ground_state": {"method": "r²SCAN+rVV10", "program": "our DFT code", "energy_above_hull_meV_per_atom": 50, "magnetic_order": "none"}, "notes_on_the_results": {"notes": ["Within 1.5 eV of the Fermi level the density of states, per eV and atom and averaged over about 0.1 eV, is highest (1.94) at the upper end of that range. Within 1.5 eV of the Fermi level it is lowest (0.17) at +0.05 eV."]}, "run_times": {"this_property": ["Our DFT code, r²SCAN+rVV10 single point with density of states, 2 runs (5 atoms, 7×7×7 k-mesh, 13×13×13 k-mesh for the density of states): 51 to 52 s each on 4 vCPUs (Intel Xeon).", "Of these, the runs added for the analysis of the shells (methods run: r²SCAN+rVV10) used 3.4 vCPU-minutes.", "Of these, the runs added for the analysis of the Fermi level (methods run: r²SCAN+rVV10) used 3.5 vCPU-minutes.", "A calculation may also rest on runs that weren't added for it."]}}